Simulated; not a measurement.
{"subject": "Diffusion of Ar along the Σ5 (210)[001] symmetric tilt boundary of Mo (bcc)", "series": ["Solutes and the host's own atoms diffusing along the Σ5 (210)[001] symmetric tilt boundary of Mo (bcc), in which the moving element changes", "Diffusion of Ar along grain boundaries of Mo (bcc), in which the boundary changes", "Diffusion of Ar along the Σ5 (210)[001] symmetric tilt boundary of metals, in which the host changes"], "method": "Plane-wave PAW r²SCAN, at a cutoff of 450 eV, with no spin–orbit coupling, zero-point energy, tunnelling or entropy. The periodic cell has 146 sites and one defect, 7.0 Å from its images. Its size is fixed, as are the atoms at its second boundary, 13.1 Å away. The perfect crystal's cell has 128 sites, and meshes that are about as dense. A learned potential proposed the defect's forms and the hops between them, some of several atoms at once, within about 4.5 Å of the boundary. An optimiser of ours then relaxed on r²SCAN's forces the forms that might be lowest, and the forms and saddles of the lowest routes, aiming at 0.03 eV/Å, on 4 k-points and with a Gaussian smearing of 0.25 eV. Those runs had no spin. It passed by those of the host's hops that the potential, corrected by the case's DFT results, put about 0.3 eV or more under their route's top. Hops in which atoms pass from site to site in a ring round the cell were left out. Each relaxed hop was traced from end to end, in steps that move no atom by more than about 1 Å, so a short one may have no points but its ends and its top. No frequencies were calculated. Each energy is a single point on 24 k-points, with a search for lower electronic states, extrapolated from a smearing of 0.15 eV. There the program solves a few k-points and interpolates to the rest, and the search's trials take a coarser mesh. The other methods are such single points on r²SCAN's deciding structures, on 24 k-points, scaled to their own volume of Mo: PBEsol (330 eV, lengths × 0.9932) and RPBE (330 eV, lengths × 1.008). Lengths, charges and moments are r²SCAN's. A route is a chain of hops that carries Ar on without end, at least partly along the named direction, and its migration barrier is its highest point over that defect's lowest form. A guest and its vacancy or extra atom travel together, within about half the cell's width, so routes on which they part are left out. Each activation energy counts from the lowest state in its own cell, so where the boundary binds the mover it can have a higher one than the crystal and still carry more. An activation energy adds the cost of forming that defect from the lowest state of Ar in the same cell, with the host's atoms taken from or given to the perfect crystal.", "known_errors": "In random cases without a gap, a second search, twice as hard and on another potential, changed the easiest direction's value by 0.03 eV on average (2% of the mean value), and by over 0.1 eV in 4 of 32, and the other direction's by 0.02 eV on average (1% of the mean value), and by over 0.1 eV in 3 of 32. In tests, mostly of metals' grain boundaries, a new search in a cell of about twice the area changed the easiest direction's value by 0.15 eV on average (8% of the mean value), and by over 0.1 eV in 7 of 12, and the other direction's by 0.13 eV on average (6% of the mean value), and by over 0.1 eV in 3 of 11. One ordered boundary or interface at 0 K isn't a real one, which is more disordered and has many routes.", "lab_check": "This sort missed its lab check, of activation energies in metals. Differences between guests in one metal were off by 0.41 eV, or 148% of their measured size. Differences between metals' self-diffusion were off by 0.50 eV, or 54% of their measured size. Most guests' measurements are of the triple product, which includes segregation, and were compared with the route's top over the guest in the perfect crystal. The median of three of our higher-energy boundaries stood for a polycrystal. Each was taken in its easiest direction, though a real polycrystal needs the harder ones too.", "clean_boundary": {"method": "r²SCAN", "crystal": "bcc", "sigma": 5, "disorientation_deg": 36.87, "energy_J_m2": 2.16, "excess_volume_A": 0.24, "work_of_separation_J_m2": 4.6, "roomiest_hole_radius_A": 2.07, "roomiest_hole_radius_in_the_bulk_A": 1.76, "repeat_in_coincidence_cells": 4, "found_by": "A search of 8,089 trials on interatomic potentials, ranked by the learned PET-MAD, varied the grains' slide, the boundary's number of atoms and its repeat, at the crystal's composition. r²SCAN relaxed the lowest candidates, and this is the lowest of those that ended soundly, or the simplest that ties with it. Another form lies within 3% of its energy."}, "doubts": ["Some of these results are doubtful; see the notes after them."], "in_the_perfect_crystal": [{"defect": "Ar on a site", "searched": {"PET-MAD": {"starts": 5, "forms": 1}, "r²SCAN": {"forms": 1}}, "forms": [{"form": "A", "Ar": {"neighbours_A": {"Mo": [2.77, 2.77, 2.77, 2.78, 2.78, 2.78, 2.78, 2.78, 3.2, 3.2, 3.2, 3.2, 3.2, 3.2]}, "next_atom_beyond_those_A": 4.46, "Voronoi_volume_A3": 16.5, "from_the_nearest_Mo_site_A": 0.0, "Bader_charge_e": -0.3}, "over_the_lowest_form_eV": {"r²SCAN": 0.0}}], "lowest_form_over_the_lowest_state_of_Ar_here_eV": {"r²SCAN": 0.0, "PBEsol": 0.0, "RPBE": 0.0}}, {"defect": "Ar in place of Mo, with one Mo vacancy", "searched": {"PET-MAD": {"starts": 25, "forms": 6, "paths": 12}, "r²SCAN": {"forms": 2, "paths": 1}}, "forms": [{"form": "A", "Ar": {"neighbours_A": {"Mo": [2.7, 2.7, 2.7, 2.7, 2.71, 2.71]}, "next_atom_beyond_those_A": 3.45, "Voronoi_volume_A3": 20.2, "from_the_nearest_Mo_site_A": 1.36, "Bader_charge_e": -0.22}, "emptiest_Mo_site_before_it_was_emptied": {"neighbours_A": {"Mo": [2.73, 2.73, 2.73, 2.73, 2.73, 2.73, 2.73, 2.73, 3.15, 3.15, 3.15, 3.15, 3.15, 3.15]}, "next_atom_beyond_those_A": 4.46, "Voronoi_volume_A3": 15.6}, "nearest_atom_to_that_site_now_A": 1.37, "Ar_to_that_A": 1.37, "over_the_lowest_form_eV": {"r²SCAN": 0.0}}, {"form": "B", "Ar": {"neighbours_A": {"Mo": [2.71, 2.72, 2.77, 2.78, 2.79, 2.79, 2.85, 2.85, 3.14, 3.15, 3.2, 3.2, 3.25, 3.26]}, "next_atom_beyond_those_A": 4.4, "Voronoi_volume_A3": 16.5, "from_the_nearest_Mo_site_A": 0.1, "Bader_charge_e": -0.29}, "emptiest_Mo_site_before_it_was_emptied": {"neighbours_A": {"Mo": [2.73, 2.73, 2.73, 2.73, 2.73, 2.73, 2.73, 2.73, 3.15, 3.15, 3.15, 3.15, 3.15, 3.15]}, "next_atom_beyond_those_A": 4.46, "Voronoi_volume_A3": 15.6}, "nearest_atom_to_that_site_now_A": 2.68, "Ar_to_that_A": 4.36, "over_the_lowest_form_eV": {"r²SCAN": 1.9}}], "lowest_form_over_the_lowest_state_of_Ar_here_eV": {"r²SCAN": 1.16, "PBEsol": 1.44, "RPBE": 1.12}, "main_hops": [{"hop": 1, "between_forms": ["A", "B"], "atoms_that_move_A": [["Mo", 2.7], ["Ar", 1.29]], "Ar_at_the_top": {"neighbours_A": {"Mo": [2.61, 2.62, 2.71, 2.75, 2.88, 2.93, 3.03, 3.04, 3.05, 3.05, 3.27]}, "next_atom_beyond_those_A": 3.46, "Voronoi_volume_A3": 17.3, "Bader_charge_e": -0.27}, "top_over_its_two_ends_eV": {"r²SCAN": [2.59, 0.7]}, "top_over_the_lowest_form_eV": {"r²SCAN": 2.59}}], "lowest_route_in_any_direction": {"hops_in_a_repeat": 4, "repeat_A": 3.15, "highest_hop": 1, "migration_barrier_eV": {"r²SCAN": 2.59, "PBEsol": 2.35, "RPBE": 2.33}}}, {"defect": "Ar as an interstitial, or on a site beside an interstitial Mo atom", "searched": {"PET-MAD": {"starts": 46, "forms": 4, "paths": 310}, "r²SCAN": {"forms": 1, "paths": 4, "further_tops_looked_at": 11}}, "forms": [{"form": "A", "Ar": {"neighbours_A": {"Mo": [2.21, 2.21, 2.21, 2.21]}, "next_atom_beyond_those_A": 2.91, "Voronoi_volume_A3": 13.0, "from_the_nearest_Mo_site_A": 1.76, "Bader_charge_e": -0.53}, "over_the_lowest_form_eV": {"r²SCAN": 0.0}}], "lowest_form_over_the_lowest_state_of_Ar_here_eV": {"r²SCAN": 4.26, "PBEsol": 4.33, "RPBE": 4.32}, "main_hops": [{"hop": 1, "between_forms": ["A", "A"], "atoms_that_move_A": [["Ar", 1.11]], "Ar_at_the_top": {"neighbours_A": {"Mo": [2.19, 2.19, 2.19, 2.46, 2.46]}, "next_atom_beyond_those_A": 2.98, "Voronoi_volume_A3": 13.1, "Bader_charge_e": -0.53}, "top_over_its_two_ends_eV": {"r²SCAN": [0.21, 0.21]}, "top_over_the_lowest_form_eV": {"r²SCAN": 0.21}}], "lowest_route_in_any_direction": {"hops_in_a_repeat": 4, "repeat_A": 3.15, "highest_hop": 1, "migration_barrier_eV": {"r²SCAN": 0.21, "PBEsol": 0.19, "RPBE": 0.2}}}], "at_the_boundary": [{"defect": "Ar on a site", "searched": {"PET-MAD": {"starts": 43, "forms": 27}, "r²SCAN": {"forms": 2}}, "forms": [{"form": "A", "Ar": {"height_A": 0.0, "neighbours_A": {"Mo": [2.6, 2.61, 2.62, 2.62, 2.65, 2.66]}, "next_atom_beyond_those_A": 3.39, "Voronoi_volume_A3": 17.8, "from_the_nearest_Mo_site_A": 0.55, "Bader_charge_e": -0.28}, "over_the_lowest_form_eV": {"r²SCAN": 0.0}}, {"form": "B", "Ar": {"height_A": 0.01, "neighbours_A": {"Mo": [2.61, 2.61, 2.62, 2.62, 2.65, 2.67]}, "next_atom_beyond_those_A": 3.38, "Voronoi_volume_A3": 17.9, "from_the_nearest_Mo_site_A": 0.7, "Bader_charge_e": -0.28}, "over_the_lowest_form_eV": {"r²SCAN": 0.04}}]}, {"defect": "Ar in place of Mo, with one Mo vacancy", "searched": {"PET-MAD": {"starts": 329, "forms": 259, "paths": 825}, "r²SCAN": {"forms": 40, "paths": 20, "further_tops_looked_at": 36}}, "forms": [{"form": "A", "Ar": {"height_A": 0.06, "neighbours_A": {"Mo": [2.46, 2.9, 2.92, 2.95, 2.99, 3.14, 3.17, 3.21, 3.21]}, "next_atom_beyond_those_A": 3.44, "Voronoi_volume_A3": 20.9, "from_the_nearest_Mo_site_A": 1.08, "Bader_charge_e": -0.21}, "emptiest_Mo_site_before_it_was_emptied": {"height_A": 0.29, "neighbours_A": {"Mo": [2.51, 2.57, 2.59, 2.64, 2.72, 2.76, 2.78, 2.94, 3.03]}, "next_atom_beyond_those_A": 3.26, "Voronoi_volume_A3": 15.8}, "nearest_atom_to_that_site_now_A": 1.52, "Ar_to_that_A": 1.52, "over_the_lowest_form_eV": {"r²SCAN": 0.0}}, {"form": "B", "Ar": {"height_A": 0.06, "neighbours_A": {"Mo": [2.45, 2.9, 2.92, 2.96, 2.97, 3.17, 3.18, 3.19, 3.19]}, "next_atom_beyond_those_A": 3.45, "Voronoi_volume_A3": 20.9, "from_the_nearest_Mo_site_A": 0.52, "Bader_charge_e": -0.21}, "emptiest_Mo_site_before_it_was_emptied": {"height_A": 0.13, "neighbours_A": {"Mo": [2.51, 2.57, 2.58, 2.64, 2.73, 2.82, 2.86, 3.0, 3.04]}, "next_atom_beyond_those_A": 3.26, "Voronoi_volume_A3": 16.4}, "nearest_atom_to_that_site_now_A": 1.45, "Ar_to_that_A": 2.03, "host_atoms_well_off_their_sites": 1, "over_the_lowest_form_eV": {"r²SCAN": 0.02}}, {"form": "C", "Ar": {"height_A": 0.01, "neighbours_A": {"Mo": [2.59, 2.63]}, "next_atom_beyond_those_A": 2.95, "Voronoi_volume_A3": 21.6, "from_the_nearest_Mo_site_A": 1.01, "Bader_charge_e": -0.21}, "emptiest_Mo_site_before_it_was_emptied": {"height_A": 0.0, "neighbours_A": {"Mo": [2.51, 2.51, 2.59, 2.59, 2.83, 2.83, 2.86, 2.86]}, "next_atom_beyond_those_A": 3.3, "Voronoi_volume_A3": 16.4}, "nearest_atom_to_that_site_now_A": 1.53, "Ar_to_that_A": 1.53, "over_the_lowest_form_eV": {"r²SCAN": 0.03}}, {"form": "D", "Ar": {"height_A": 0.82, "neighbours_A": {"Mo": [2.53, 2.66, 2.73]}, "next_atom_beyond_those_A": 3.09, "Voronoi_volume_A3": 22.0, "from_the_nearest_Mo_site_A": 1.13, "Bader_charge_e": -0.19}, "emptiest_Mo_site_before_it_was_emptied": {"height_A": 0.0, "neighbours_A": {"Mo": [2.51, 2.51, 2.59, 2.59, 2.83, 2.83, 2.86, 2.86]}, "next_atom_beyond_those_A": 3.3, "Voronoi_volume_A3": 16.4}, "nearest_atom_to_that_site_now_A": 1.76, "Ar_to_that_A": 1.76, "over_the_lowest_form_eV": {"r²SCAN": 0.69}}, {"form": "E", "Ar": {"height_A": 0.5, "neighbours_A": {"Mo": [2.54, 2.55, 2.59, 2.84, 3.02, 3.04, 3.07]}, "next_atom_beyond_those_A": 3.43, "Voronoi_volume_A3": 19.7, "from_the_nearest_Mo_site_A": 1.22, "Bader_charge_e": -0.24}, "emptiest_Mo_site_before_it_was_emptied": {"height_A": 0.13, "neighbours_A": {"Mo": [2.51, 2.57, 2.58, 2.64, 2.73, 2.82, 2.86, 3.0, 3.04]}, "next_atom_beyond_those_A": 3.26, "Voronoi_volume_A3": 16.4}, "nearest_atom_to_that_site_now_A": 1.55, "Ar_to_that_A": 1.55, "host_atoms_well_off_their_sites": 1, "over_the_lowest_form_eV": {"r²SCAN": 0.8}}, {"form": "F", "Ar": {"height_A": 0.71, "neighbours_A": {"Mo": [2.47, 2.49, 2.62, 2.69, 2.78, 2.97]}, "next_atom_beyond_those_A": 3.23, "Voronoi_volume_A3": 18.8, "from_the_nearest_Mo_site_A": 0.93, "Bader_charge_e": -0.26}, "emptiest_Mo_site_before_it_was_emptied": {"height_A": 0.13, "neighbours_A": {"Mo": [2.51, 2.57, 2.58, 2.64, 2.73, 2.82, 2.86, 3.0, 3.04]}, "next_atom_beyond_those_A": 3.26, "Voronoi_volume_A3": 16.4}, "nearest_atom_to_that_site_now_A": 1.96, "Ar_to_that_A": 1.96, "host_atoms_well_off_their_sites": 1, "over_the_lowest_form_eV": {"r²SCAN": 1.22}}, {"form": "G", "Ar": {"height_A": 1.02, "neighbours_A": {"Mo": [2.5, 2.51, 2.76, 2.81, 3.03]}, "next_atom_beyond_those_A": 3.43, "Voronoi_volume_A3": 23.3, "from_the_nearest_Mo_site_A": 1.33, "Bader_charge_e": -0.2}, "emptiest_Mo_site_before_it_was_emptied": {"height_A": 1.51, "neighbours_A": {"Mo": [2.69, 2.69, 2.76, 2.76, 2.79, 2.8, 2.83]}, "next_atom_beyond_those_A": 3.17, "Voronoi_volume_A3": 17.5}, "nearest_atom_to_that_site_now_A": 1.99, "Ar_to_that_A": 1.99, "over_the_lowest_form_eV": {"r²SCAN": 2.33}}], "lowest_form_over_the_lowest_state_of_Ar_here_eV": {"r²SCAN": 0.0, "PBEsol": 0.0, "RPBE": 0.0}, "main_hops": [{"hop": 1, "between_forms": ["E", "one that isn't listed"], "atoms_that_move_A": [["Mo", 2.64], ["Ar", 1.89], ["Mo", 1.53], ["Mo", 1.48], ["Mo", 1.45], ["Mo", 1.45]], "Ar_at_the_top": {"height_A": 0.16, "neighbours_A": {"Mo": [2.48, 2.56, 2.63, 2.75, 2.96, 3.06]}, "next_atom_beyond_those_A": 3.34, "Voronoi_volume_A3": 19.2, "Bader_charge_e": -0.25}, "top_over_the_lowest_form_eV": {"r²SCAN": 2.42}}, {"hop": 2, "between_forms": ["one that isn't listed", "one that isn't listed"], "atoms_that_move_A": [["Mo", 2.65], ["Ar", 1.79], ["Mo", 1.12], ["Mo", 1.12], ["Mo", 1.11], ["Mo", 1.11]], "Ar_at_the_top": {"height_A": 0.17, "neighbours_A": {"Mo": [2.49, 2.56, 2.64, 2.75, 2.96, 3.07]}, "next_atom_beyond_those_A": 3.34, "Voronoi_volume_A3": 19.2, "Bader_charge_e": -0.25}, "top_over_the_lowest_form_eV": {"r²SCAN": 2.43}}, {"hop": 3, "between_forms": ["F", "E"], "atoms_that_move_A": [["Mo", 2.72], ["Ar", 1.9], ["Mo", 1.02]], "Ar_at_the_top": {"height_A": 0.17, "neighbours_A": {"Mo": [2.47, 2.55, 2.64, 2.75, 2.99, 3.05]}, "next_atom_beyond_those_A": 3.34, "Voronoi_volume_A3": 19.2, "Bader_charge_e": -0.25}, "top_over_its_two_ends_eV": {"r²SCAN": [1.24, 1.67]}, "top_over_the_lowest_form_eV": {"r²SCAN": 2.46}}, {"hop": 4, "between_forms": ["one that isn't listed", "one that isn't listed"], "atoms_that_move_A": [["Mo", 2.67], ["Ar", 0.99]], "Ar_at_the_top": {"height_A": 0.16, "neighbours_A": {"Mo": [2.48, 2.55, 2.64, 2.75, 2.97, 3.05]}, "next_atom_beyond_those_A": 3.33, "Voronoi_volume_A3": 19.1, "Bader_charge_e": -0.25}, "top_over_the_lowest_form_eV": {"r²SCAN": 2.46}}, {"hop": 5, "between_forms": ["one that isn't listed", "one that isn't listed"], "atoms_that_move_A": [["Mo", 3.29], ["Ar", 1.79]], "Ar_at_the_top": {"height_A": 1.11, "neighbours_A": {"Mo": [2.5, 2.64, 2.65, 2.81, 2.88, 2.9, 2.99]}, "next_atom_beyond_those_A": 3.35, "Voronoi_volume_A3": 18.8, "Bader_charge_e": -0.28}, "top": "A saddle that converged only to 0.06 eV/Å.", "top_over_the_lowest_form_eV": {"r²SCAN": 2.99}}, {"hop": 6, "between_forms": ["G", "D"], "atoms_that_move_A": [["Mo", 2.7], ["Mo", 2.47], ["Ar", 1.35]], "Ar_at_the_top": {"height_A": 0.95, "neighbours_A": {"Mo": [2.47, 2.52]}, "next_atom_beyond_those_A": 2.87, "Voronoi_volume_A3": 20.6, "Bader_charge_e": -0.22}, "top_over_its_two_ends_eV": {"r²SCAN": [0.69, 2.33]}, "top_over_the_lowest_form_eV": {"r²SCAN": 3.02}}], "lowest_route_along_[001]": {"highest_hop": 4, "migration_barrier_eV": {"r²SCAN": 2.46, "PBEsol": 2.4, "RPBE": 2.37}}, "lowest_route_along_[1-20]": {"hops_in_a_repeat": 11, "repeat_A": {"[001]": 0.0, "[1-20]": 7.04}, "highest_hop": 6, "migration_barrier_eV": {"r²SCAN": 3.02, "PBEsol": 3.07, "RPBE": 2.84}}}, {"defect": "Ar as an interstitial, or on a site beside an interstitial Mo atom", "searched": {"PET-MAD": {"starts": 348, "forms": 177, "paths": 889}, "r²SCAN": {"forms": 22, "paths": 15, "further_tops_looked_at": 28}}, "forms": [{"form": "A", "Ar": {"height_A": 0.44, "neighbours_A": {"Mo": [2.39, 2.39, 2.45, 2.46, 2.5]}, "next_atom_beyond_those_A": 2.95, "Voronoi_volume_A3": 15.6, "from_the_nearest_Mo_site_A": 1.92, "Bader_charge_e": -0.39}, "over_the_lowest_form_eV": {"r²SCAN": 0.0}}, {"form": "B", "Ar": {"height_A": 0.44, "neighbours_A": {"Mo": [2.38, 2.4, 2.45, 2.46, 2.5]}, "next_atom_beyond_those_A": 2.94, "Voronoi_volume_A3": 15.6, "from_the_nearest_Mo_site_A": 1.89, "Bader_charge_e": -0.38}, "over_the_lowest_form_eV": {"r²SCAN": 0.02}}, {"form": "C", "Ar": {"height_A": 0.45, "neighbours_A": {"Mo": [2.37, 2.4, 2.45, 2.46, 2.5]}, "next_atom_beyond_those_A": 2.94, "Voronoi_volume_A3": 15.6, "from_the_nearest_Mo_site_A": 1.93, "Bader_charge_e": -0.38}, "host_atoms_well_off_their_sites": 2, "over_the_lowest_form_eV": {"r²SCAN": 0.07}}, {"form": "D", "Ar": {"height_A": 0.97, "neighbours_A": {"Mo": [2.45, 2.61, 2.73, 2.74, 2.83, 2.83, 3.02, 3.04, 3.15]}, "next_atom_beyond_those_A": 3.34, "Voronoi_volume_A3": 17.5, "from_the_nearest_Mo_site_A": 0.28, "Bader_charge_e": -0.28}, "Mo_atom_farthest_off_a_site": {"height_A": 0.09, "neighbours_A": {"Mo": [2.28, 2.51, 2.57, 2.57, 2.64]}, "next_atom_beyond_those_A": 2.97, "Voronoi_volume_A3": 16.1, "from_the_nearest_Mo_site_A": 1.49}, "Ar_to_that_A": 3.6, "host_atoms_well_off_their_sites": 1, "over_the_lowest_form_eV": {"r²SCAN": 1.49}}], "main_hops": [{"hop": 1, "between_forms": ["B", "one that isn't listed"], "atoms_that_move_A": [["Ar", 1.62]], "Ar_at_the_top": {"height_A": 0.14, "neighbours_A": {"Mo": [2.29, 2.34, 2.42, 2.67, 2.72]}, "next_atom_beyond_those_A": 3.11, "Voronoi_volume_A3": 16.1, "Bader_charge_e": -0.37}, "top_over_the_lowest_form_eV": {"r²SCAN": 0.6}}, {"hop": 2, "between_forms": ["A", "C"], "atoms_that_move_A": [["Ar", 1.86], ["Mo", 1.17], ["Mo", 1.13], ["Mo", 0.84]], "Ar_at_the_top": {"height_A": 0.15, "neighbours_A": {"Mo": [2.29, 2.34, 2.43, 2.64, 2.71]}, "next_atom_beyond_those_A": 3.1, "Voronoi_volume_A3": 16.0, "Bader_charge_e": -0.38}, "top_over_its_two_ends_eV": {"r²SCAN": [0.61, 0.55]}, "top_over_the_lowest_form_eV": {"r²SCAN": 0.61}}, {"hop": 3, "between_forms": ["C", "one that isn't listed"], "atoms_that_move_A": [["Ar", 1.62]], "Ar_at_the_top": {"height_A": 0.15, "neighbours_A": {"Mo": [2.29, 2.34, 2.43, 2.67, 2.71]}, "next_atom_beyond_those_A": 3.11, "Voronoi_volume_A3": 16.0, "Bader_charge_e": -0.37}, "top_over_the_lowest_form_eV": {"r²SCAN": 0.63}}, {"hop": 4, "between_forms": ["B", "B"], "atoms_that_move_A": [["Ar", 1.89], ["Mo", 1.04], ["Mo", 1.04]], "Ar_at_the_top": {"height_A": 0.16, "neighbours_A": {"Mo": [2.3, 2.34, 2.44, 2.63, 2.68]}, "next_atom_beyond_those_A": 3.09, "Voronoi_volume_A3": 15.9, "Bader_charge_e": -0.38}, "top_over_its_two_ends_eV": {"r²SCAN": [0.63, 0.63]}, "top_over_the_lowest_form_eV": {"r²SCAN": 0.64}}, {"hop": 5, "between_forms": ["B", "D"], "atoms_that_move_A": [["Ar", 3.77], ["Mo", 2.66], ["Mo", 1.53], ["Mo", 1.05], ["Mo", 1.01]], "Ar_at_the_top": {"height_A": 0.13, "neighbours_A": {"Mo": [2.3, 2.35, 2.35, 2.39]}, "next_atom_beyond_those_A": 3.04, "Voronoi_volume_A3": 15.5, "Bader_charge_e": -0.41}, "top_over_its_two_ends_eV": {"r²SCAN": [2.59, 1.12]}, "top_over_the_lowest_form_eV": {"r²SCAN": 2.61}}], "lowest_route_along_[001]": {"hops_in_a_repeat": 8, "repeat_A": {"[001]": 12.6, "[1-20]": 0.0}, "highest_hop": 4, "migration_barrier_eV": {"r²SCAN": 0.64, "PBEsol": 0.63, "RPBE": 0.53}}, "lowest_route_along_[1-20]": {"hops_in_a_repeat": 18, "repeat_A": {"[001]": 12.6, "[1-20]": 7.04}, "highest_hop": 5, "migration_barrier_eV": {"r²SCAN": 2.61, "PBEsol": 2.52, "RPBE": 2.33}}}], "result": {"in the perfect crystal": {"carried_in_r²SCAN_by": "Ar in place of Mo, with one Mo vacancy", "activation_energy_eV": {"r²SCAN": 3.76, "PBEsol": 3.79, "RPBE": 3.45}}, "along [001]": {"carried_in_r²SCAN_by": "Ar as an interstitial, or on a site beside an interstitial Mo atom", "activation_energy_eV": {"r²SCAN": 2.09, "PBEsol": 1.87, "RPBE": 2.16}}, "along [1-20]": {"carried_in_r²SCAN_by": "Ar in place of Mo, with one Mo vacancy", "activation_energy_eV": {"r²SCAN": 3.02, "PBEsol": 3.07, "RPBE": 2.84}}, "segregation_energy_eV_negative_if_bound": {"r²SCAN": -2.46, "PBEsol": -1.91, "RPBE": -2.23}, "easiest_top_over_the_lowest_state_in_the_perfect_crystal_eV": {"r²SCAN": -0.36, "PBEsol": -0.04, "RPBE": -0.07}, "easiest_direction_less_the_perfect_crystal_eV": {"r²SCAN": -1.66, "PBEsol": -1.92, "RPBE": -1.29}, "agreement": "The methods agree on the sign. In r²SCAN, PBEsol and RPBE the activation energy is lower along the boundary. They span 0.63 eV, or 33% of the largest.", "with_the_segregation_energy_counted": {"about": "That difference plus the segregation energy is the change in the activation energy of the flux of Ar, while it's dilute and in equilibrium with the perfect crystal. A strongly bound one soon fills its sites, and then gains less.", "easiest_direction_less_the_perfect_crystal_eV": {"r²SCAN": -4.12, "PBEsol": -3.83, "RPBE": -3.52}, "agreement": "The methods agree on the sign. In r²SCAN, PBEsol and RPBE that flux has a lower activation energy along the boundary. They span 0.60 eV, or 15% of the largest."}, "log10_rates": {"about": "The common logarithm of (kT/h) exp(−E/kT), per second, with that activation energy as E. The prefactor is assumed, and entropies and correlation are left out, so it may be off by a few powers of ten.", "at_100_C": {"easiest direction": {"r²SCAN": -15.3, "PBEsol": -12.4, "RPBE": -16.3, "spread": 3.9}, "perfect crystal": {"r²SCAN": -37.9, "PBEsol": -38.3, "RPBE": -33.7, "spread": 4.6}}, "at_400_C": {"easiest direction": {"r²SCAN": -2.5, "PBEsol": -0.9, "RPBE": -3.0, "spread": 2.1}, "perfect crystal": {"r²SCAN": -15.0, "PBEsol": -15.2, "RPBE": -12.7, "spread": 2.5}}}}, "structures": {"of": "Ar as an interstitial, or on a site beside an interstitial Mo atom, at the boundary, relaxed in r²SCAN", "cell_A": [[12.6031, 0.0, 0.0], [0.0, 7.0453, 0.0], [0.0, 0.0, 26.1918]], "boundary_at_z_A": 13.1, "symbols": "Mo Mo Mo Mo Mo Mo Mo Mo Mo Mo Mo Mo Mo Mo Mo Mo Mo Mo Mo Mo Mo Mo Mo Mo Mo Mo Mo Mo Mo Mo Mo Mo Mo Mo Mo Mo Mo Mo Mo Mo Mo Mo Mo Mo Mo Mo Mo Mo Mo Mo Mo Mo Mo Mo Mo Mo Mo Mo Mo Mo Mo Mo Mo Mo Mo Mo Mo Mo Mo Mo Mo Mo Mo Mo Mo Mo Mo Mo Mo Mo Mo Mo Mo Mo Mo Mo Mo Mo Mo Mo Mo Mo Mo Mo Mo Mo Mo Mo Mo Mo Mo Mo Mo Mo Mo Mo Mo Mo Mo Mo Mo Mo Mo Mo Mo Mo Mo Mo Mo Mo Mo Mo Mo Mo Mo Mo Mo Mo Mo Mo Mo Mo Mo Mo Mo Mo Mo Mo Mo Mo Mo Mo Mo Mo Mo Mo Ar", "lowest_form_A": [[9.45, 1.68, 0.0], [4.4, 1.76, 0.13], [6.96, 1.77, 0.29], [11.81, 4.15, 1.01], [2.4, 4.18, 1.03], [8.64, 4.18, 1.04], [5.54, 4.22, 1.05], [0.78, 6.44, 1.41], [10.29, 6.4, 1.43], [3.93, 6.38, 1.48], [7.13, 6.35, 1.51], [11.78, 6.35, 24.68], [2.38, 6.38, 24.72], [8.61, 6.4, 24.76], [5.52, 6.44, 24.79], [0.76, 4.22, 25.15], [10.26, 4.18, 25.15], [3.9, 4.18, 25.16], [7.09, 4.15, 25.18], [11.94, 1.77, 25.9], [1.9, 1.76, 26.06], [11.82, 1.43, 2.27], [2.43, 1.41, 2.36], [8.66, 1.4, 2.44], [5.53, 1.39, 2.47], [0.82, 3.53, 3.01], [10.24, 3.53, 3.03], [3.98, 3.54, 3.06], [7.09, 3.54, 3.08], [11.84, 5.68, 3.64], [2.38, 5.68, 3.67], [8.68, 5.66, 3.7], [5.53, 5.67, 3.73], [0.8, 0.71, 4.38], [10.27, 0.7, 4.4], [3.95, 0.71, 4.43], [7.1, 0.71, 4.44], [11.83, 2.84, 5.08], [2.38, 2.85, 5.11], [8.68, 2.85, 5.14], [5.52, 2.85, 5.17], [0.8, 4.96, 5.78], [10.26, 4.96, 5.79], [3.95, 4.96, 5.82], [7.1, 4.96, 5.83], [11.83, 7.07, 6.47], [2.37, 0.02, 6.5], [8.68, 7.07, 6.51], [5.52, 0.02, 6.56], [0.79, 2.14, 7.19], [10.26, 2.13, 7.2], [3.95, 2.14, 7.23], [7.1, 2.13, 7.24], [11.83, 4.24, 7.85], [2.37, 4.25, 7.89], [8.68, 4.25, 7.9], [5.52, 4.24, 7.94], [0.79, 6.38, 8.59], [10.26, 6.38, 8.6], [3.96, 6.37, 8.64], [7.09, 6.37, 8.65], [11.83, 1.43, 9.31], [2.34, 1.43, 9.3], [8.7, 1.43, 9.31], [5.52, 1.41, 9.38], [0.77, 3.55, 9.97], [10.28, 3.55, 9.98], [3.92, 3.56, 10.01], [7.12, 3.56, 10.01], [11.82, 5.68, 10.56], [2.29, 5.66, 10.66], [8.76, 5.66, 10.67], [5.52, 5.56, 10.7], [0.73, 0.71, 11.6], [10.31, 0.71, 11.62], [3.58, 0.75, 11.47], [7.47, 0.76, 11.47], [11.82, 2.89, 12.05], [2.29, 2.92, 12.03], [8.74, 2.92, 12.03], [5.52, 2.92, 11.97], [0.49, 5.35, 12.88], [10.56, 5.34, 12.89], [2.92, 5.27, 13.18], [8.12, 5.28, 13.19], [5.52, 4.84, 13.63], [0.81, 2.9, 14.13], [10.22, 2.89, 14.14], [3.94, 2.77, 14.16], [7.09, 2.76, 14.16], [11.82, 0.62, 14.52], [2.33, 0.65, 14.56], [8.7, 0.65, 14.57], [5.51, 0.7, 15.02], [0.82, 5.64, 15.44], [10.19, 5.64, 15.45], [3.93, 5.63, 15.6], [7.09, 5.63, 15.61], [11.81, 3.52, 16.14], [2.38, 3.5, 16.17], [8.64, 3.5, 16.18], [5.51, 3.49, 16.28], [0.78, 1.38, 16.79], [10.24, 1.38, 16.8], [3.92, 1.38, 16.91], [7.1, 1.38, 16.92], [11.81, 6.35, 17.51], [2.34, 6.34, 17.56], [8.67, 6.34, 17.57], [5.51, 6.31, 17.67], [0.77, 4.21, 18.24], [10.24, 4.21, 18.25], [3.93, 4.2, 18.32], [7.09, 4.2, 18.33], [11.8, 2.11, 18.92], [2.34, 2.1, 18.97], [8.67, 2.1, 18.98], [5.51, 2.09, 19.03], [0.77, -0.0, 19.63], [10.23, 7.04, 19.64], [3.92, -0.01, 19.71], [7.08, 7.03, 19.73], [11.8, 4.93, 20.34], [2.35, 4.94, 20.38], [8.66, 4.93, 20.39], [5.51, 4.92, 20.44], [0.77, 2.83, 21.02], [10.23, 2.83, 21.03], [3.92, 2.82, 21.09], [7.08, 2.82, 21.12], [11.8, 0.69, 21.74], [2.35, 0.69, 21.77], [8.65, 0.68, 21.79], [5.5, 0.68, 21.82], [0.77, 5.65, 22.46], [10.23, 5.65, 22.48], [3.92, 5.66, 22.52], [7.08, 5.66, 22.55], [11.81, 3.52, 23.11], [2.33, 3.53, 23.14], [8.67, 3.52, 23.16], [5.49, 3.51, 23.19], [0.77, 1.38, 23.72], [10.24, 1.39, 23.75], [3.87, 1.4, 23.84], [7.09, 1.42, 23.93], [5.52, 0.05, 12.66]], "top_of_the_easiest_route_A": [[9.45, 1.68, 0.0], [4.4, 1.76, 0.13], [6.96, 1.77, 0.29], [11.81, 4.15, 1.01], [2.4, 4.18, 1.03], [8.64, 4.18, 1.04], [5.54, 4.22, 1.05], [0.78, 6.44, 1.41], [10.29, 6.4, 1.43], [3.93, 6.38, 1.48], [7.13, 6.35, 1.51], [11.78, 6.35, 24.68], [2.38, 6.38, 24.72], [8.61, 6.4, 24.76], [5.52, 6.44, 24.79], [0.76, 4.22, 25.15], [10.26, 4.18, 25.15], [3.9, 4.18, 25.16], [7.09, 4.15, 25.18], [11.94, 1.77, 25.9], [1.9, 1.76, 26.06], [11.82, 1.44, 2.26], [2.43, 1.42, 2.36], [8.66, 1.41, 2.44], [5.53, 1.4, 2.47], [0.81, 3.55, 3.02], [10.25, 3.55, 3.03], [3.98, 3.55, 3.05], [7.1, 3.55, 3.07], [11.84, 5.7, 3.64], [2.38, 5.69, 3.68], [8.69, 5.68, 3.69], [5.53, 5.68, 3.71], [0.81, 0.73, 4.38], [10.27, 0.73, 4.39], [3.95, 0.72, 4.42], [7.11, 0.72, 4.43], [11.84, 2.88, 5.08], [2.38, 2.87, 5.11], [8.69, 2.88, 5.13], [5.53, 2.88, 5.15], [0.81, 4.98, 5.78], [10.27, 4.99, 5.78], [3.95, 4.98, 5.81], [7.11, 4.99, 5.81], [11.84, 7.1, 6.47], [2.37, 0.05, 6.5], [8.69, 7.09, 6.51], [5.53, 0.05, 6.52], [0.82, 2.17, 7.19], [10.26, 2.18, 7.18], [3.95, 2.16, 7.22], [7.1, 2.16, 7.22], [11.84, 4.29, 7.88], [2.38, 4.27, 7.88], [8.69, 4.29, 7.9], [5.52, 4.27, 7.9], [0.8, 6.4, 8.6], [10.26, 6.41, 8.56], [3.95, 6.41, 8.61], [7.13, 6.4, 8.61], [11.87, 1.48, 9.25], [2.38, 1.46, 9.34], [8.68, 1.48, 9.26], [5.53, 1.46, 9.34], [0.82, 3.58, 10.0], [10.26, 3.66, 9.97], [3.94, 3.58, 10.0], [7.08, 3.61, 9.99], [11.91, 5.71, 10.69], [2.38, 5.72, 10.6], [8.63, 5.68, 10.68], [5.5, 5.71, 10.62], [0.78, 0.72, 11.59], [10.34, 0.95, 11.13], [3.92, 0.74, 11.6], [7.02, 0.74, 11.42], [11.86, 2.94, 12.03], [2.38, 2.91, 12.06], [8.58, 2.86, 11.97], [5.48, 2.9, 12.05], [1.38, 5.4, 13.01], [11.53, 5.16, 13.32], [3.9, 5.31, 12.8], [8.82, 4.72, 13.68], [6.37, 5.38, 13.04], [0.75, 2.86, 14.14], [10.25, 2.7, 14.19], [3.93, 2.9, 14.13], [7.08, 2.74, 14.16], [11.91, 0.64, 14.76], [2.41, 0.6, 14.5], [8.57, 0.67, 14.99], [5.46, 0.58, 14.52], [0.75, 5.6, 15.53], [10.25, 5.59, 15.7], [3.93, 5.58, 15.38], [7.06, 5.56, 15.6], [11.78, 3.48, 16.22], [2.34, 3.48, 16.16], [8.65, 3.44, 16.29], [5.5, 3.46, 16.18], [0.77, 1.35, 16.82], [10.22, 1.35, 16.93], [3.92, 1.34, 16.79], [7.04, 1.34, 16.92], [11.82, 6.31, 17.62], [2.36, 6.32, 17.53], [8.63, 6.28, 17.68], [5.48, 6.3, 17.57], [0.78, 4.18, 18.27], [10.22, 4.17, 18.34], [3.92, 4.18, 18.26], [7.05, 4.17, 18.33], [11.81, 2.08, 18.98], [2.36, 2.08, 18.95], [8.63, 2.06, 19.03], [5.48, 2.07, 18.98], [0.79, -0.03, 19.65], [10.21, 7.01, 19.71], [3.92, -0.03, 19.66], [7.05, 7.01, 19.73], [11.8, 4.91, 20.39], [2.36, 4.91, 20.36], [8.63, 4.9, 20.43], [5.49, 4.9, 20.4], [0.78, 2.81, 21.03], [10.22, 2.8, 21.08], [3.92, 2.8, 21.06], [7.05, 2.8, 21.12], [11.8, 0.67, 21.77], [2.36, 0.67, 21.76], [8.62, 0.66, 21.81], [5.49, 0.67, 21.81], [0.78, 5.63, 22.47], [10.22, 5.63, 22.51], [3.92, 5.64, 22.5], [7.06, 5.65, 22.55], [11.82, 3.5, 23.13], [2.33, 3.52, 23.14], [8.66, 3.5, 23.18], [5.49, 3.51, 23.18], [0.77, 1.37, 23.72], [10.24, 1.38, 23.76], [3.87, 1.39, 23.83], [7.08, 1.41, 23.93], [9.53, 6.82, 12.93]]}, "notes_on_the_results": {"doubts": ["For Ar in place of Mo, with one Mo vacancy, at the boundary: in this narrow cell it can travel through its periodic image, by a closed row of displaced atoms or by leaving a part of itself behind, which is no lone defect's route. Such forms, and the hops whose proposed paths do so, were set aside. ", "For Ar in place of Mo, with one Mo vacancy, at the boundary: its highest hop along [1-20] moves 3 atoms at once, by 6.5 Å in all, in a cell only 7.0 Å wide, so its barrier may depend on that width.", "For Ar as an interstitial, or on a site beside an interstitial Mo atom, at the boundary: in this narrow cell it can travel through its periodic image, by a closed row of displaced atoms or by leaving a part of itself behind, which is no lone defect's route. Such forms, and the hops whose proposed paths do so, were set aside. ", "For Ar as an interstitial, or on a site beside an interstitial Mo atom, at the boundary: its highest hop along [1-20] moves 5 atoms at once, by 10.0 Å in all, in a cell only 7.0 Å wide, so its barrier may depend on that width."]}, "run_times": ["search for forms and paths on the learned potential PET-MAD, 47 runs (127 to 147 atoms): 1 to 3,125 s each on 8 vCPUs (AMD EPYC 9755).", "search for forms and paths on the learned potential PET-MAD, 4 runs (145 to 147 atoms): 3,140 to 7,380 s each on 16 vCPUs (AMD EPYC 9755, Intel Xeon 6975P-C).", "force constants on the learned potential PET-MAD, from which DFT's optimiser starts, 39 runs (145 to 147 atoms): 51 to 461 s each on 8 vCPUs (AMD EPYC 9755).", "r²SCAN relaxations of forms, paths and saddles in the DFT code, 49 runs (145 to 147 atoms): 17 to 348 s each on one H100.", "r²SCAN single point, with a search for lower electronic states, in the DFT code, 30 runs (127 to 147 atoms): 31 to 60 s each on one H100.", "PBEsol stresses of the perfect crystal, for its lattice, in the DFT code (1 atoms): 5 s on 16 vCPUs (AMD EPYC).", "PBEsol single point, with a search for lower electronic states, in the DFT code, 19 runs (127 to 147 atoms): 22 to 27 s each on one H100.", "RPBE stresses of the perfect crystal, for its lattice, in the DFT code (1 atoms): 4 s on 16 vCPUs (AMD EPYC).", "RPBE single point, with a search for lower electronic states, in the DFT code, 19 runs (127 to 147 atoms): 16 to 32 s each on one H100.", "r²SCAN single point, with a search for lower electronic states, in the DFT code (146 atoms): 46 s on one H200.", "r²SCAN relaxations of forms, paths and saddles in the DFT code, 16 runs (127 to 129 atoms): 251 to 1,438 s each on 8 vCPUs (AMD EPYC 9755).", "r²SCAN relaxations of forms, paths and saddles in the DFT code, in which at least one calculation stopped for want of memory: 308 s on 8 vCPUs (AMD EPYC 9755).", "r²SCAN relaxations of forms, paths and saddles in the DFT code (129 atoms): 1,036 s on 16 vCPUs (Intel Xeon 6975P-C).", "r²SCAN single point, with a search for lower electronic states, in the DFT code (128 atoms): 265 s on 16 vCPUs (AMD EPYC).", "PBEsol single point, with a search for lower electronic states, in the DFT code (128 atoms): 200 s on 16 vCPUs (AMD EPYC).", "RPBE single point, with a search for lower electronic states, in the DFT code (128 atoms): 136 s on 16 vCPUs (AMD EPYC)."]}